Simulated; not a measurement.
{"formula": "Ba2TeSe", "space_group": "R-3m", "property": "Bader charges", "method": {"name": "r²SCAN+rVV10, with Bader's analysis of the density", "program": "our DFT code", "known_error": "In our tests on over 100 crystals, our DFT code's and VASP's mean charges of an element differed by 0.01 e in the median, and by about 0.3 e at most, in perchlorates, where our DFT code's match a calculation with all the electrons."}, "notes": ["A Bader charge is not an oxidation state: in a salt it's usually smaller, and in an alloy it also counts how the atoms share the space.", "Our own script averages the atoms' charges, and gives any maximum of the density on a bond between two like atoms of a non-metal or metalloid to those atoms.", "The values leave out spin–orbit coupling.", "The remaining notes are on the crystal's structure and ground state.", "The gap in r²SCAN+rVV10 is typically 20 to 30% too narrow, by our tests.", "With spin–orbit coupling a gap in r²SCAN+rVV10 is usually too narrow, so it needn't be nearer the real one than the gap without."], "structure": {"cell": {"a": 4.81, "c": 23.646}, "sites": [["Ba", "6c", 0, 0, 0.2451], ["Te", "3a", 0, 0, 0], ["Se", "3b", 0, 0, 0.5]], "relaxed_in": "r²SCAN+rVV10", "starting_structure": "a calculated one from the Alexandria database"}, "values": {"mean_charges_e": {"Ba": 1.43, "Te": -1.4, "Se": -1.45}, "mean_basin_volumes_Å3": {"Ba": 29.2, "Te": 54.3, "Se": 45.2}}, "ground_state": {"method": "r²SCAN+rVV10", "program": "our DFT code", "energy_above_hull_meV_per_atom": 12, "magnetic_order": "none"}, "run_times": {"this_property": ["Our DFT code, r²SCAN+rVV10 single point with Bader charges (4 atoms, 256 k-points): 9 s on 4 vCPUs (AMD EPYC)."]}}